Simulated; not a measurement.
{"formula": "Be3Mn4Si3O12S", "space_group": "P-43n", "property": "relaxed structure and ground state", "method": {"name": "r²SCAN", "program": "VASP 6.6.1", "in_general": "The crystal is relaxed with density functional theory in VASP, a plane-wave PAW code, using r²SCAN, a meta-GGA functional, with spin. DFT starts from a learned potential's guess (PET-MAD or PET-OMat) where that lies near the starting structure, and from the starting structure too where the guess goes far. A few collinear magnetic orders are tried wherever a moment survives, and the relaxation keeps the starting symmetry unless such an order lowers it. All this is at 0 K, for perfectly ordered crystals, without zero-point energy, spin–orbit coupling, a Hubbard U or long-range dispersion forces. VASP gives the energies, forces and stresses, and our own optimiser moves the atoms and the cell, with the stress corrected for the finite cutoff."}, "structure": {"cell": {"a": 8.264}, "sites": [["Be", "6c", 0.25, 0.5, 0], ["Mn", "8e", 0.1689, 0.1689, 0.1689], ["Si", "6d", 0.25, 0, 0.5], ["O", "24i", 0.0852, 0.3597, 0.6407], ["S", "2a", 0, 0, 0]], "relaxed_in": "r²SCAN", "starting_structure": "a calculated one from the Materials Project", "before_relaxation": {"space_group": "P-43n", "cell": {"a": 8.387}, "sites": [["Be", "6c", 0.25, 0.5, 0], ["Mn", "8e", 0.1713, 0.1713, 0.1713], ["Si", "6d", 0.25, 0, 0.5], ["O", "24i", 0.0818, 0.3583, 0.6416], ["S", "2a", 0, 0, 0]]}}, "values": {"volume_Å3_per_atom": 12.27, "density_g_per_cm3": 3.27, "formation_energy_eV_per_atom": -2.606, "cohesive_energy_eV_per_atom": 5.86, "band_gap_eV": 3.42, "least_direct_gap_eV": 3.46, "magnetic_order": "antiferromagnetic", "net_spin_moment_μB_per_formula_unit": 0.0, "largest_atomic_spin_moment_μB": 4.05}, "notes_on_the_results": {"notes": ["Relaxed Be₃Mn₄Si₃O₁₂S: space group P-43n, 46 atoms in the primitive cell, 12.27 Å³ per atom, 3.27 g/cm³", "Neighbours: Be has 4 O at 1.63 Å [BeO₄ tetrahedron]. Mn has 3 O at 2.06 Å and 1 S at 2.42 Å [MnO₃S tetrahedron, angles 102 to 116°]. Si has 4 O at 1.63 Å [SiO₄ tetrahedron]. O has 1 Si at 1.63 Å, 1 Be at 1.63 Å and 1 Mn at 2.06 Å. S has 4 Mn at 2.42 Å. The shortest Be–Si distance is 2.92 Å, Be–Mn 3.14 Å, Mn–Si 3.14 Å and Mn–Mn 3.95 Å.", "Formation energy: −2.606 eV per atom, from hcp Be (space group P6_3/mmc), antiferromagnetic δ-Mn (space group Im-3m, lower in r²SCAN than its usual form), Si (space group Fd-3m), O₂ molecules and orthorhombic S₈ (space group Fddd).", "Magnetism: antiferromagnetic, with no net moment. Spins are opposed in 2/3 of the Mn–Mn pairs at 3.95 Å and in 2/3 at 4.55 Å. The spins form alternating (100) layers, 1.3 to 2.8 Å apart. The moments within atomic spheres, whose radii are about 0.4 of each atom's shortest bond and so grow with it, are Mn ±4.05, O ±0.04 μB. A doubled cell would be over our limit of 80 atoms, so spins that are one cell apart were parallel in every start.", "This is the lowest state found from four collinear starts. On the structure relaxed from parallel spins, rougher runs with fewer k-points give the states these energies in meV per Mn, by the share of Mn–Mn pairs that are opposed: this order (2/3 at 3.98 Å and 2/3 at 4.54 Å), −32; 2/3 at 3.98 Å and 1/3 at 4.54 Å, −31; none at 3.98 Å and all at 4.54 Å, −1.1; parallel, 0. With each relaxed and with the full k-points, this state lies 33 meV per Mn below parallel spins.", "Band gap (r²SCAN): 3.42 eV, indirect, from M to Γ. The least direct gap is 3.46 eV, at Γ."]}, "run_times": {"this_calculation": ["The learned potential PET-OMat, first guess at the structure, which DFT may not use (46 atoms): 10 s on 4 vCPUs (Intel Xeon).", "VASP, r²SCAN single point, 3 runs (46 atoms, 3×3×3 k-mesh, spin-polarised, light settings): 15 to 16 min each on 4 vCPUs (AMD EPYC), summing to 46 min.", "VASP, r²SCAN single point, 4 runs (46 atoms, spin-polarised): from 5.5 min (3×3×3 k-mesh, light settings) to 20 min (36 k-points) on 16 vCPUs, summing to 54 min.", "The learned potential PET-OMat, finite-difference Hessian to precondition DFT's relaxation, 2 runs (46 atoms): 10 to 14 s each on 4 vCPUs.", "VASP, r²SCAN relaxation, 2 runs (46 atoms, 3×3×3 k-mesh, spin-polarised, 2 steps): 12 to 13 min each on 16 vCPUs (Intel Xeon).", "VASP, r²SCAN single point with band energies (46 atoms, 36 k-points, bands at 110 k-points, spin-polarised): 1.8 h on 16 vCPUs (Intel Xeon).", "Together these used 52 vCPU-hours."]}}